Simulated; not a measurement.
{"formula": "TiCo2Sn2", "space_group": "Pmmn", "property": "Mössbauer parameters", "of": {"nucleus": "119Sn"}, "method": {"name": "r²SCAN", "program": "dft", "known_error": "In our tests its isomer shifts missed 27 measured ones by 0.12 mm/s on average, and its splittings were typically a quarter off, and too large for tin(II)."}, "notes": ["The parameters are for atoms at rest. Velocities are for the γ ray of 23.87 keV. The splitting has the sign of eQVzz, for the excited level's tabulated quadrupole moment Q of −132 mb (Stone, IAEA, INDC(NDS)-0833, 2021). A site's number counts its element's sites in the structure's order.", "The hyperfine field rests on the calculated magnetic order, leaves out its orbital and dipolar parts, and isn't given as a value. At Sb in Pd₂MnSb it was 15% too large (Phys. Rev. C 13, OSTI 7362589).", "The isomer shift is against CaSnO₃ or SnO₂, from the density at the nucleus by a straight line that is fitted to the measured shifts of 27 sites. How well it ranks similar crystals hasn't been tested.", "Spin–orbit coupling is left out, which can move the gradients at and beside Sn. In our tests it moved some heavy elements' by next to nothing, and Bi's in Bi₂Se₃ by over half.", "The gradients are those of the magnetic state, whose order, uneven filling of the orbitals or slight distortion can give a site a gradient or an asymmetry that the structure's symmetry forbids.", "Where the asymmetry is near 1, the signs and Vzz's axis say little.", "The remaining notes are on the crystal's structure and ground state.", "r²SCAN puts the magnetic metals Cr, Fe and Co too low in energy beside many of their compounds, so one that has been made can seem unstable, most of all where that element is among its competing phases. r²SCAN puts grey tin, the reference for Sn, about 0.1 eV per atom too far below white tin, the metal (against the real difference in Mehl et al., arXiv:2010.07168). So a metal's formation energy can be about 0.1 eV too high for each Sn atom, as our fit to measured intermetallics also finds, with a wide scatter. That changes its energy above the hull only where elemental Sn is a competing phase.", "r²SCAN can give a metal moments that are too large, or that the real one lacks, and can choose the wrong order."], "caution": "The crystal's structure or ground state is in some doubt; see the notes after the results.", "values": {"sites": {"Sn1": {"isomer_shift_mm_per_s": 1.69, "quadrupole_splitting_mm_per_s": 0.85, "Vzz_1e21_V_per_m2": -9.02, "asymmetry": 0.96, "Vzz_axis": "along c", "contact_hyperfine_field_T": null}, "Sn2": {"isomer_shift_mm_per_s": 1.39, "quadrupole_splitting_mm_per_s": 1.02, "Vzz_1e21_V_per_m2": -12.2, "asymmetry": 0.24, "Vzz_axis": "along b", "contact_hyperfine_field_T": null}}, "mean_isomer_shift_mm_per_s": 1.54}, "structure": {"origin_choice": 2, "cell": {"a": 4.249, "b": 4.263, "c": 9.064}, "sites": [["Ti", "2a", 0.25, 0.25, 0.166], ["Co", "2b", 0.25, 0.75, 0.6781], ["Co", "2b", 0.25, 0.75, 0.9991], ["Sn", "2a", 0.25, 0.25, 0.4885], ["Sn", "2a", 0.25, 0.25, 0.8298]], "relaxed_in": "r²SCAN", "starting_structure": "a calculated one from the Alexandria database"}, "ground_state": {"method": "r²SCAN", "program": "dft", "energy_above_hull_meV_per_atom": 90, "magnetic_order": "ferromagnetic", "kind_of_order_is_decided_in_this_method": false}, "notes_on_the_results": {"notes": ["At Sn1 the calculation gives a contact hyperfine field of −2.6 T, counted as positive along the crystal's net spin moment.", "At Sn2 the calculation gives a contact hyperfine field of +13.9 T, counted as positive along the crystal's net spin moment.", "By Löwdin's projections, Sn1's valence shell holds 1.38 s and 2.78 p electrons, of which the p orbital along the axis of Vzz holds 1.03 electrons, and the two across it 0.88 each on average; Sn2's valence shell holds 1.38 s and 3.19 p electrons, of which the p orbital along the axis of Vzz holds 1.14 electrons, and the two across it 1.02 each on average. These counts move charge from anions to cations, so they compare only between sites with like neighbours, and to about 0.03 electron. In our tests an imbalance of under 0.2 electron followed the gradient poorly. In a few test crystals an s electron was worth about +3.6 mm/s of shift, and a p electron −0.4.", "The remaining notes are on the crystal's structure and ground state.", "The magnetic order is undecided, since the lowest states are too close to rank with confidence."]}, "run_times": {"this_property": ["r²SCAN single point with electric field gradients, 2 runs (10 atoms, spin-polarised): 70 s (1,100 k-points) and 2.5 min (2,352 k-points) on 16 vCPUs (AMD EPYC).", "r²SCAN single point (10 atoms, 512 k-points, spin-polarised): 58 s on 16 vCPUs (AMD EPYC).", "Together these used 74 vCPU-minutes."]}}